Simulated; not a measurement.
{"formula": "Cs2CoP4O12", "space_group": "P2_1/c", "property": "band gap", "method": {"name": "HSE06, without phonons or spin–orbit coupling", "program": "dft", "known_error": "In our tests on 44 magnetic insulators of 3d metals, HSE06 missed the measured gap, mostly an edge of absorption, by 0.7 eV on average, and was usually too wide."}, "notes": ["Excitations within a partly filled d shell can absorb light far below this gap.", "Coordinates of k are in the reciprocal axes of the conventional cell.", "The remaining notes are on the crystal's structure and ground state.", "r²SCAN+U can choose the wrong magnetic order, or give one to a crystal that really has none."], "structure": {"cell": {"a": 8.48, "b": 12.205, "c": 12.933, "beta": 111.06}, "sites": [["Cs", "4e", 0.0882, 0.1083, 0.3283], ["Cs", "4e", 0.2466, 0.0606, 0.0233], ["Co", "4e", 0.4579, 0.7312, 0.189], ["P", "4e", 0.1254, 0.7324, 0.9731], ["P", "4e", 0.1774, 0.1445, 0.692], ["P", "4e", 0.43, 0.7251, 0.9297], ["P", "4e", 0.4764, 0.0426, 0.6835], ["O", "4e", 0.0319, 0.1487, 0.569], ["O", "4e", 0.0727, 0.6565, 0.4271], ["O", "4e", 0.1016, 0.1129, 0.7741], ["O", "4e", 0.202, 0.7154, 0.0953], ["O", "4e", 0.2469, 0.677, 0.9152], ["O", "4e", 0.2801, 0.0418, 0.6682], ["O", "4e", 0.2828, 0.2458, 0.7084], ["O", "4e", 0.4188, 0.6996, 0.3367], ["O", "4e", 0.4224, 0.6011, 0.7123], ["O", "4e", 0.4748, 0.0711, 0.3319], ["O", "4e", 0.4727, 0.114, 0.5777], ["O", "4e", 0.4879, 0.2302, 0.9559]], "relaxed_in": "r²SCAN+U (U = 2.3 eV on Co)", "starting_structure": "a calculated one from the Materials Project"}, "values": {"band_gap_eV": 5.06, "gap_type": "direct", "valence_top_at": "zone-boundary point k = (0, 0.5, 0)", "conduction_bottom_at": "zone-boundary point k = (0, 0.5, 0)", "least_direct_gap_eV": 5.06, "sizes_of_the_largest_moments_within_atomic_spheres_μB": {"Co": 2.66}}, "ground_state": {"method": "r²SCAN+U", "program": "dft", "energy_above_hull_meV_per_atom": 0, "band_gap_eV": 3.98, "magnetic_order": "antiferromagnetic"}, "notes_on_the_results": {"notes": ["The conduction bands are as low at the zone-boundary point k = (0.5, 0.5, −0.5), to within 0.01 eV."]}, "run_times": {"this_property": ["HSE06 single point with band energies (76 atoms, 4 k-points, bands at 7 k-points, spin-polarised): 6.1 min on 32 vCPUs (Intel Xeon)."]}}